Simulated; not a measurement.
{"formula": "Li2BaMg(PO4)2", "space_group": "P-3", "property": "quasiparticle band gap", "method": {"name": "G₀W₀ from r²SCAN, without phonons or spin–orbit coupling, but for the values that name the coupling", "program": "dft", "known_error": "In our tests on 11 crystals to which it gave over 7 eV, G₀W₀ from r²SCAN missed the measured band gap by 0.45 eV on average and by up to 0.9, and was too wide in all five oxides and too narrow in three of four fluorides."}, "notes": ["For the gap with spin–orbit coupling, each band edge is moved as the coupling moves it in r²SCAN.", "Excitons absorb light below this gap: by some tens of meV in a covalent semiconductor, by up to several tenths of an eV in an oxide, and by 1 to 4 eV where molecular ions or separate groups, such as NO₂⁻ or VO₄³⁻, hold them.", "The DFT code gives the quasiparticle levels, and our own scripts extrapolate them in plane waves and k-points and interpolate them onto a denser mesh of k-points."], "structure": {"cell": {"a": 5.04, "c": 7.069}, "sites": [["Li", "2d", "1/3", "2/3", 0.2608], ["Ba", "1a", 0, 0, 0], ["Mg", "1b", 0, 0, 0.5], ["P", "2d", "1/3", "2/3", 0.7495], ["O", "2d", "1/3", "2/3", 0.9671], ["O", "6g", 0.0615, 0.3599, 0.6795]], "relaxed_in": "r²SCAN", "starting_structure": "a calculated one from the Materials Project"}, "values": {"band_gap_eV": 9.38, "gap_type": "indirect, but nearly direct", "valence_top_at": "A", "conduction_bottom_at": "Γ", "least_direct_gap_eV": 9.45, "least_direct_gap_at": "Γ", "numerical_error_eV": 0.09, "quasiparticle_weight_at_valence_top": 0.81, "quasiparticle_weight_at_conduction_bottom": 0.87, "gap_between_the_same_states_in_r²SCAN_eV": 6.81, "gap_between_the_same_states_with_bare_exchange_eV": 16.7, "band_gap_with_spin_orbit_eV": 9.36, "least_direct_gap_with_spin_orbit_eV": 9.43}, "ground_state": {"method": "r²SCAN", "program": "dft", "energy_above_hull_meV_per_atom": 0, "band_gap_eV": 6.81, "magnetic_order": "none"}, "notes_on_the_results": {"notes": ["On 64 k-points, with the screening and the empty bands cut off at 100 eV, G₀W₀'s gap is an unconverged 8.84 eV. Extrapolating the mesh, from 32 and 64 points, changes that by −0.01 eV. Extrapolating the basis, by runs with harder PAW files and cutoffs of up to 260 eV on a coarser mesh, and by a remainder that is fitted to higher cutoffs in small cells, changes it by +0.55 eV. The numerical error is about ±0.09 eV, mostly from the basis.", "Leaving out phonons usually makes so wide a gap wider than the real one, but G₀W₀ itself can fall short here, and the two errors then partly cancel: against measured gaps with the phonons' narrowing removed, G₀W₀ from r²SCAN was 0.3 eV too narrow in MgO and 0.9 in LiF."]}, "run_times": {"this_property": ["G₀W₀@r²SCAN quasiparticle energies with their ground state, 5 runs (14 atoms): from 12 s (3 k-points, 395 bands, 100 eV screening cutoff) to 40 s (3 k-points, 1,522 bands, 260 eV screening cutoff) on 4 vCPUs (Intel Xeon), summing to 2.0 min.", "G₀W₀@r²SCAN quasiparticle energies with their ground state (14 atoms, 4×4×4 k-mesh, 395 bands, 100 eV screening cutoff): 21 s on 16 vCPUs (Intel Xeon).", "r²SCAN single point with band energies (14 atoms, 72 k-points, bands at 7 k-points): 9 s on 4 vCPUs (Intel Xeon).", "r²SCAN+SOC single point with band energies (14 atoms, 72 k-points, with a search for the band edges over many further k-points): 8 s on 16 vCPUs (Intel Xeon).", "Together these used 17 vCPU-minutes."]}}